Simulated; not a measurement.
{"material": "NbRh₃ on 6H-SiC(0001)", "family": "contacts to silicon carbide", "design": {"semiconductor": "6H-SiC", "face": "(0001)", "contact": "NbRh3"}, "name": "NbRh₃ on 6H-SiC(0001)", "semiconductor": "6H-SiC", "semiconductor_face": "(0001)", "contact": "NbRh3", "contact_structure": "relaxed from COD 1539040", "contact_space_group": "Pm-3m", "spin": "none, so any magnetic order is left out", "terminating_element": null, "segregated_element": null, "method": "Periodic cells of alternating semiconductor and contact, each with two interfaces and its own orientation of the contact, which takes the strain. The learned potential PET-MAD chose each cell's endings and arrangement. Our DFT code then relaxed all but the semiconductor's middle in r²SCAN (PAW, 480 eV). A barrier joins r²SCAN's Fermi level to the bulk's HSE06 band edges through the electrostatic potential in that middle, with spin–orbit coupling in the valence edge. It is the named face's, and the interface energy is the mean of that face's and the opposite one's. The interface energy is against the bulk semiconductor and the strained contact, whose strain energy is the learned potential's, at the chemical potentials given, which are in the middle of any range that is left free, and against the pure element for any added atoms. That with no reservoir has each cell at the potentials that favour it least, of those that the two crystals allow. A relaxation has settled once its forces are under 0.12 eV/Å and the next step promises under 0.03 eV, or once they are under 0.35 eV/Å and two steps have gained under 0.03 eV.", "check_against_measurements": {"summary": "This method failed its comparison with measurements on such contacts. Against 8 published barriers of cleanly laid or reacted contacts on bare 6H-SiC, it was 0.39 eV off (root mean square), and 0.18 eV too high on average. Seven more, on oxygen-covered 3C-SiC, were 0.71 eV too low. Over all 15, the difference between two contacts was 0.51 eV off, which is worse than the 0.41 eV of predicting none, and had the right sign in only 12 of 23 pairs that differ by 0.2 eV or more. Most compounds, and interface energies, are unchecked. The calculated gaps are 0.11 to 0.14 eV under the measured ones in Hara's thesis (Kyoto University). So these values are this method's, and aren't known to be a real contact's.", "properties": {}}, "notes": ["on this polar face the barrier is rough, as the potential's slope in the semiconductor's middle is followed in a straight line to the face", "every interface is clean and at 0 K; the search lets the outer 3 to 4 Å of each crystal mix, which for a reactive metal can take up most or all of the contact, as that may be only 11 Å thick", "the search is short and can miss the lowest arrangement, and the barriers have no image lowering or band bending", "the k-mesh is shifted to leave out the zone's centre, so states at a band's very edge aren't sampled; a negative barrier means that the Fermi level lies in the band, and its size is rough", "VASP supplied the band edges' small steps from the k-mesh to the true extrema, and the spin–orbit shift", "the search could add or remove outer atoms, so the element that meets the contact needn't be the one that usually ends this face"], "electron_barrier_eV": 1.59, "hole_barrier_eV": 1.32, "hse06_band_gap_eV": 2.91, "interface_energy_J_per_m2": 0.6, "interface_energy_with_no_reservoir_J_per_m2": 1.66, "values_are": "means over the cells", "cells_without_a_result": 0, "barrier_standard_error_eV": 0.19, "barrier_standard_error_is": "from the 0.27 eV by which such a contact's cells usually scatter", "chemical_potentials_against_the_elements_eV": {"Si": -0.36, "C": -0.36, "Nb": -1.15, "Rh": -0.38}, "cells": [{"contact_face": "(111)", "contact_strains_percent": [-2.5, -2.5], "area_angstrom2": 24.6, "formula": "C24Nb4Rh17Si30", "electron_barrier_eV": 1.52, "hole_barrier_eV": 1.39, "interface_energy_J_per_m2": 0.38, "rough_electron_barrier_at_the_opposite_face_eV": 1.05, "k_mesh": [6, 6, 1], "largest_force_eV_per_angstrom": 0.055, "relaxation_settled": true, "thickest_mixed_layer_angstrom": 0.8, "contact_atoms": 21, "contact_atoms_over_3.6_angstrom_from_the_semiconductors": 8, "structure_from_the_learned_potential": {"lattice_angstrom": [[0.0, 5.329, 0.0], [-4.615, -2.664, 0.0], [0.295, -1.769, 35.704]], "species": ["Nb", "Rh", "Rh", "Rh", "Si", "Rh", "Rh", "Rh", "Si", "Si", "Si", "C", "C", "C", "Si", "Si", "Si", "C", "C", "C", "Si", "Si", "Si", "C", "C", "C", "Si", "Si", "Si", "C", "C", "C", "Si", "Si", "Si", "C", "C", "C", "Si", "Si", "Si", "C", "C", "C", "Si", "Si", "Si", "C", "C", "C", "Si", "Si", "Si", "C", "C", "C", "Si", "Si", "Si", "Rh", "Rh", "Si", "Si", "Rh", "Rh", "Rh", "Nb", "Rh", "Nb", "Rh", "Rh", "Rh", "Nb", "Rh", "Rh"], "cartesian_positions_angstrom": [[-0.003, 0.0, -13.754], [-4.586, -0.032, -13.851], [-2.354, 1.32, -13.842], [-2.295, -1.292, -13.855], [-1.536, 2.666, -12.093], [-4.222, 1.095, -11.304], [-1.547, 0.444, -11.303], [-3.452, -1.546, -11.307], [-1.514, 4.108, -9.736], [-2.803, 1.962, -9.736], [-0.3, 1.917, -9.737], [-3.066, 1.788, -7.868], [-0.017, 1.78, -7.869], [-1.534, 4.425, -7.868], [-3.077, -0.0, -7.268], [-4.616, -2.664, -7.256], [-1.539, 2.665, -7.19], [-3.078, -0.0, -5.365], [-0.002, -0.0, -5.357], [-1.539, 2.664, -5.322], [0.004, 1.775, -4.716], [-1.54, 4.444, -4.716], [-3.081, 1.773, -4.716], [0.0, 1.776, -2.831], [-1.538, 4.441, -2.831], [-3.077, 1.776, -2.831], [-1.538, 0.888, -2.204], [-3.077, -1.776, -2.204], [0.0, 3.553, -2.204], [-1.538, 0.888, -0.317], [-3.077, -1.776, -0.317], [0.0, 3.553, -0.317], [-3.077, 0.0, 0.314], [0.0, 0.0, 0.314], [-1.538, 2.664, 0.314], [-3.077, 0.0, 2.206], [0.0, 0.0, 2.206], [-1.538, 2.664, 2.206], [-1.538, 0.888, 2.831], [-3.077, -1.776, 2.831], [0.0, 3.553, 2.831], [-1.538, 0.889, 4.72], [-3.077, -1.775, 4.719], [-0.0, 3.554, 4.719], [0.001, 1.778, 5.349], [-1.539, 4.441, 5.349], [-3.077, 1.777, 5.349], [-4.612, -0.886, 7.237], [-3.08, 1.778, 7.236], [-1.538, 4.441, 7.236], [-1.539, 2.661, 7.866], [-3.074, 0.004, 7.868], [-0.003, 5.333, 7.872], [-1.541, 2.649, 9.755], [-3.064, 0.01, 9.768], [-0.013, 0.011, 9.771], [-1.54, 4.421, 10.385], [-4.606, -0.867, 10.419], [-3.09, 1.787, 10.438], [-4.11, -0.468, 12.712], [-3.418, 2.211, 12.728], [-1.472, 3.726, 12.741], [-1.436, 1.034, 13.18], [-2.044, -0.492, 14.885], [-4.316, -1.811, 15.096], [-2.027, 2.24, 15.161], [-4.324, 0.909, 15.145], [-3.565, 2.227, 17.392], [-1.252, 0.886, 17.298], [-1.242, 3.565, 17.358], [-3.55, -0.433, 17.324], [-0.471, 2.222, 19.612], [-2.783, 3.562, 19.594], [-2.789, 0.894, 19.629], [-0.48, 4.881, 19.638]]}, "structure_relaxed_in_r2scan": {"lattice_angstrom": [[0.0, 5.329, 0.0], [-4.615, -2.664, 0.0], [0.278, -1.757, 35.697]], "species": ["Nb", "Rh", "Rh", "Rh", "Si", "Rh", "Rh", "Rh", "Si", "Si", "Si", "C", "C", "C", "Si", "Si", "Si", "C", "C", "C", "Si", "Si", "Si", "C", "C", "C", "Si", "Si", "Si", "C", "C", "C", "Si", "Si", "Si", "C", "C", "C", "Si", "Si", "Si", "C", "C", "C", "Si", "Si", "Si", "C", "C", "C", "Si", "Si", "Si", "C", "C", "C", "Si", "Si", "Si", "Rh", "Rh", "Si", "Si", "Rh", "Rh", "Rh", "Nb", "Rh", "Nb", "Rh", "Rh", "Rh", "Nb", "Rh", "Rh"], "cartesian_positions_angstrom": [[0.01, -0.003, -13.73], [-4.567, -0.032, -13.856], [-2.335, 1.308, -13.861], [-2.294, -1.296, -13.872], [-1.54, 2.666, -12.125], [-4.229, 1.103, -11.28], [-1.558, 0.445, -11.285], [-3.459, -1.533, -11.298], [-1.502, 4.094, -9.729], [-2.795, 1.989, -9.73], [-0.326, 1.916, -9.732], [-3.066, 1.791, -7.865], [-0.019, 1.782, -7.867], [-1.535, 4.424, -7.865], [-3.078, 0.001, -7.275], [-4.617, -2.663, -7.259], [-1.54, 2.665, -7.186], [-3.077, 0.0, -5.365], [-0.001, 0.001, -5.356], [-1.539, 2.665, -5.317], [0.004, 1.775, -4.718], [-1.54, 4.446, -4.718], [-3.081, 1.773, -4.718], [0.0, 1.776, -2.831], [-1.538, 4.441, -2.831], [-3.077, 1.776, -2.831], [-1.538, 0.888, -2.204], [-3.077, -1.776, -2.204], [0.0, 3.553, -2.204], [-1.538, 0.888, -0.317], [-3.077, -1.776, -0.317], [0.0, 3.553, -0.317], [-3.077, 0.0, 0.314], [0.0, 0.0, 0.314], [-1.538, 2.664, 0.314], [-3.077, 0.0, 2.206], [0.0, 0.0, 2.206], [-1.538, 2.664, 2.206], [-1.538, 0.888, 2.831], [-3.077, -1.776, 2.831], [0.0, 3.553, 2.831], [-1.539, 0.887, 4.719], [-3.077, -1.777, 4.716], [-0.0, 3.552, 4.716], [0.001, 1.775, 5.347], [-1.539, 4.439, 5.347], [-3.079, 1.777, 5.348], [-4.614, -0.891, 7.234], [-3.081, 1.775, 7.236], [-1.539, 4.435, 7.234], [-1.539, 2.656, 7.868], [-3.074, 0.0, 7.867], [-0.006, 5.328, 7.874], [-1.542, 2.652, 9.754], [-3.068, 0.011, 9.766], [-0.018, 0.009, 9.778], [-1.544, 4.422, 10.388], [-4.612, -0.869, 10.408], [-3.091, 1.789, 10.442], [-4.032, -0.476, 12.686], [-3.374, 2.191, 12.743], [-1.453, 3.696, 12.746], [-1.372, 1.058, 13.181], [-2.04, -0.479, 14.839], [-4.317, -1.806, 15.092], [-2.043, 2.245, 15.156], [-4.34, 0.888, 15.132], [-3.576, 2.237, 17.372], [-1.256, 0.884, 17.296], [-1.247, 3.562, 17.337], [-3.551, -0.429, 17.302], [-0.471, 2.223, 19.596], [-2.79, 3.563, 19.587], [-2.794, 0.9, 19.611], [-0.492, 4.882, 19.625]]}}, {"contact_face": "(100)", "contact_strains_percent": [1.3, -2.5], "area_angstrom2": 73.8, "formula": "C72Nb15Rh54Si83", "electron_barrier_eV": 1.66, "hole_barrier_eV": 1.25, "interface_energy_J_per_m2": 0.83, "rough_electron_barrier_at_the_opposite_face_eV": 0.57, "k_mesh": [6, 2, 1], "largest_force_eV_per_angstrom": 0.085, "relaxation_settled": true, "thickest_mixed_layer_angstrom": 0.3, "contact_atoms": 69, "contact_atoms_over_3.6_angstrom_from_the_semiconductors": 35, "structure_from_the_learned_potential": {"lattice_angstrom": [[0.0, 5.329, 0.0], [-13.845, -2.664, 0.0], [-4.331, 1.412, 35.769]], "species": ["Rh", "Nb", "Nb", "Nb", "Nb", "Nb", "Rh", "Rh", "Rh", "Rh", "Rh", "Rh", "Rh", "Rh", "Rh", "Rh", "Rh", "Rh", "Rh", "Rh", "Si", "Si", "Si", "Si", "Si", "Si", "Si", "Si", "Si", "C", "C", "C", "C", "C", "C", "C", "C", "C", "Si", "Si", "Si", "Si", "Si", "Si", "Si", "Si", "Si", "C", "C", "C", "C", "C", "C", "C", "C", "C", "Si", "Si", "Si", "Si", "Si", "Si", "Si", "Si", "Si", "C", "C", "C", "C", "C", "C", "C", "C", "C", "Si", "Si", "Si", "Si", "Si", "Si", "Si", "Si", "Si", "C", "C", "C", "C", "C", "C", "C", "C", "C", "Si", "Si", "Si", "Si", "Si", "Si", "Si", "Si", "Si", "C", "C", "C", "C", "C", "C", "C", "C", "C", "Si", "Si", "Si", "Si", "Si", "Si", "Si", "Si", "Si", "C", "C", "C", "C", "C", "C", "C", "C", "C", "Si", "Si", "Si", "Si", "Si", "Si", "Si", "Si", "Si", "C", "C", "C", "C", "C", "C", "C", "C", "C", "Si", "Si", "Si", "Si", "Si", "Si", "Si", "Si", "Si", "C", "C", "C", "C", "C", "C", "C", "C", "C", "Si", "Si", "Si", "Si", "Si", "Si", "Si", "Si", "Si", "Rh", "Si", "Si", "Rh", "Rh", "Rh", "Rh", "Rh", "Rh", "Rh", "Rh", "Nb", "Nb", "Nb", "Nb", "Nb", "Rh", "Rh", "Rh", "Rh", "Rh", "Rh", "Rh", "Rh", "Rh", "Rh", "Rh", "Rh", "Rh", "Rh", "Rh", "Nb", "Nb", "Nb", "Nb", "Nb", "Rh", "Rh", "Rh", "Rh", "Rh", "Rh", "Rh", "Rh", "Rh", "Rh", "Rh", "Rh", "Rh", "Rh", "Rh"], "cartesian_positions_angstrom": [[-12.316, 1.753, -13.307], [-9.577, 1.756, -13.289], [-1.199, 4.42, -13.288], [-12.316, -0.903, -13.275], [-4.024, 1.757, -13.217], [-6.735, -0.907, -13.218], [-9.496, -0.905, -13.21], [-1.278, 1.761, -13.211], [-3.957, 4.42, -13.145], [-6.798, 1.756, -13.142], [-10.972, 3.075, -11.308], [-13.652, -2.254, -11.307], [-10.966, 0.452, -11.284], [-13.652, 0.45, -11.276], [-5.392, 3.093, -11.078], [-5.379, 0.429, -11.08], [-2.548, 0.425, -11.088], [-2.56, 3.089, -11.087], [-8.214, 0.424, -11.088], [-8.227, 3.091, -11.093], [-12.308, 1.786, -9.824], [-1.206, 4.414, -9.74], [-9.563, 1.752, -9.741], [-10.032, -0.92, -9.746], [-0.741, 1.741, -9.74], [-4.097, 4.417, -9.708], [-6.674, 1.751, -9.709], [-3.743, 1.746, -9.674], [-7.026, -0.919, -9.677], [-10.661, -0.905, -7.925], [-0.109, 1.758, -7.922], [-12.308, 1.786, -7.923], [-6.239, 1.769, -7.851], [-4.53, 4.434, -7.851], [-1.498, 4.433, -7.866], [-9.273, 1.77, -7.867], [-3.196, 1.765, -7.841], [-7.573, -0.9, -7.844], [-12.308, -0.02, -7.373], [-13.838, -2.666, -7.236], [-10.778, 2.664, -7.237], [-1.603, 2.665, -7.228], [-9.167, 0.001, -7.231], [-6.089, 0.009, -7.2], [-3.042, 0.003, -7.203], [-4.682, 2.674, -7.199], [-7.728, 2.667, -7.204], [-12.308, -0.012, -5.426], [-9.212, -0.001, -5.347], [-10.777, 2.664, -5.353], [-6.131, 0.005, -5.325], [-7.71, 2.666, -5.329], [-3.061, 0.001, -5.328], [-4.64, 2.67, -5.325], [0.007, -0.001, -5.352], [-1.559, 2.665, -5.346], [0.002, 1.777, -4.733], [-10.771, -0.887, -4.733], [-12.307, 1.765, -4.73], [-7.682, -0.886, -4.706], [-9.239, 1.776, -4.708], [-4.605, 4.444, -4.698], [-6.166, 1.779, -4.698], [-1.53, 4.441, -4.707], [-3.087, 1.778, -4.705], [0.0, 1.776, -2.831], [-10.768, -0.888, -2.831], [-12.307, 1.776, -2.831], [-7.692, -0.888, -2.831], [-9.23, 1.776, -2.831], [-4.615, 4.441, -2.831], [-6.153, 1.776, -2.831], [-1.538, 4.441, -2.831], [-3.077, 1.776, -2.831], [-1.538, 0.888, -2.204], [-12.307, -1.776, -2.204], [0.0, 3.553, -2.204], [-9.23, -1.776, -2.204], [-10.768, 0.888, -2.204], [-6.153, 3.553, -2.204], [-7.692, 0.888, -2.204], [-3.077, 3.553, -2.204], [-4.615, 0.888, -2.204], [-1.538, 0.888, -0.317], [-12.307, -1.776, -0.317], [0.0, 3.553, -0.317], [-9.23, -1.776, -0.317], [-10.768, 0.888, -0.317], [-6.153, 3.553, -0.317], [-7.692, 0.888, -0.317], [-3.077, 3.553, -0.317], [-4.615, 0.888, -0.317], [-12.307, 0.0, 0.314], [-9.23, 0.0, 0.314], [-10.768, 2.664, 0.314], [-6.153, 0.0, 0.314], [-7.692, 2.664, 0.314], [-3.077, 0.0, 0.314], [-4.615, 2.664, 0.314], [0.0, 0.0, 0.314], [-1.538, 2.664, 0.314], [-12.307, 0.0, 2.206], [-9.23, 0.0, 2.206], [-10.768, 2.664, 2.206], [-6.153, 0.0, 2.206], [-7.692, 2.664, 2.206], [-3.077, 0.0, 2.206], [-4.615, 2.664, 2.206], [0.0, 0.0, 2.206], [-1.538, 2.664, 2.206], [-1.538, 0.888, 2.831], [-12.307, -1.776, 2.831], [0.0, 3.553, 2.831], [-9.23, -1.776, 2.831], [-10.768, 0.888, 2.831], [-6.153, 3.553, 2.831], [-7.692, 0.888, 2.831], [-3.077, 3.553, 2.831], [-4.615, 0.888, 2.831], [-1.539, 0.893, 4.716], [-12.304, -1.774, 4.718], [0.002, 3.555, 4.715], [-9.226, -1.778, 4.72], [-10.766, 0.887, 4.718], [-6.155, 3.553, 4.72], [-7.692, 0.886, 4.721], [-3.079, 3.556, 4.716], [-4.62, 0.89, 4.718], [0.002, 1.779, 5.346], [-10.763, -0.889, 5.351], [-12.303, 1.777, 5.345], [-7.691, -0.889, 5.357], [-9.228, 1.775, 5.353], [-4.619, 4.443, 5.347], [-6.159, 1.777, 5.354], [-1.538, 4.444, 5.338], [-3.082, 1.779, 5.344], [-1.538, 4.443, 7.218], [-4.62, -0.88, 7.234], [-12.302, 1.774, 7.227], [-3.088, 1.782, 7.232], [-13.844, -0.887, 7.234], [-6.166, 1.782, 7.246], [-10.758, -0.889, 7.238], [-7.686, -0.887, 7.247], [-9.226, 1.778, 7.241], [-1.544, 2.672, 7.848], [-3.074, -0.002, 7.855], [-13.842, 2.656, 7.858], [-4.633, 2.676, 7.86], [-12.296, -0.001, 7.864], [-6.153, 0.007, 7.887], [-9.219, 0.005, 7.879], [-7.701, 2.671, 7.898], [-10.767, 2.659, 7.873], [-3.067, -0.002, 9.744], [0.007, 5.311, 9.744], [-4.656, 2.694, 9.758], [-12.285, -0.015, 9.755], [-1.557, 2.674, 9.741], [-6.146, 0.01, 9.79], [-9.205, 0.005, 9.781], [-10.774, 2.648, 9.762], [-7.714, 2.673, 9.81], [-13.845, -0.904, 10.345], [-3.118, 1.788, 10.318], [-10.735, -0.91, 10.399], [-4.606, -0.866, 10.459], [-1.524, 4.445, 10.445], [-7.68, -0.878, 10.482], [-6.178, 1.776, 10.461], [-12.305, 1.758, 10.444], [-9.245, 1.769, 10.486], [-0.33, 2.01, 12.628], [-2.487, 1.121, 12.7], [-11.989, -1.45, 12.718], [-7.063, 1.727, 12.746], [-9.747, 1.935, 12.822], [-4.476, 2.136, 12.391], [-12.488, 1.586, 12.846], [-4.178, -0.657, 12.811], [-1.326, 4.47, 12.839], [-9.805, -0.704, 12.672], [-6.962, -0.928, 12.769], [-8.332, 3.176, 14.647], [-2.8, 3.12, 14.651], [-0.006, 0.533, 14.81], [-5.591, 0.589, 14.596], [-11.073, 0.476, 14.765], [-8.369, 0.478, 14.698], [-5.558, 3.186, 14.707], [-0.014, 3.225, 14.925], [-11.129, -2.162, 14.814], [-2.762, 0.471, 14.906], [-12.462, -0.815, 16.76], [-9.7, 1.808, 16.699], [-4.199, 1.823, 16.685], [-1.401, 4.498, 16.763], [-6.951, -0.815, 16.662], [-1.41, 1.844, 16.749], [-12.448, 1.857, 16.766], [-6.962, 1.846, 16.669], [-4.2, -0.862, 16.683], [-9.698, -0.851, 16.715], [-0.009, 0.509, 18.666], [-11.072, 0.505, 18.664], [-5.584, 0.499, 18.612], [-2.825, 3.167, 18.626], [-8.312, 3.171, 18.632], [0.004, 3.172, 18.681], [-11.055, -2.163, 18.694], [-5.594, 3.164, 18.634], [-2.816, 0.499, 18.655], [-8.33, 0.502, 18.66], [-12.458, -0.825, 20.63], [-9.703, 1.837, 20.665], [-4.209, 1.84, 20.574], [-1.396, 4.498, 20.579], [-6.967, -0.83, 20.61], [-1.396, 1.84, 20.584], [-12.457, 1.836, 20.63], [-6.962, 1.836, 20.614], [-4.211, -0.832, 20.572], [-9.704, -0.828, 20.666]]}, "structure_relaxed_in_r2scan": {"lattice_angstrom": [[0.0, 5.329, 0.0], [-13.845, -2.664, 0.0], [-4.331, 1.407, 35.773]], "species": ["Rh", "Nb", "Nb", "Nb", "Nb", "Nb", "Rh", "Rh", "Rh", "Rh", "Rh", "Rh", "Rh", "Rh", "Rh", "Rh", "Rh", "Rh", "Rh", "Rh", "Si", "Si", "Si", "Si", "Si", "Si", "Si", "Si", "Si", "C", "C", "C", "C", "C", "C", "C", "C", "C", "Si", "Si", "Si", "Si", "Si", "Si", "Si", "Si", "Si", "C", "C", "C", "C", "C", "C", "C", "C", "C", "Si", "Si", "Si", "Si", "Si", "Si", "Si", "Si", "Si", "C", "C", "C", "C", "C", "C", "C", "C", "C", "Si", "Si", "Si", "Si", "Si", "Si", "Si", "Si", "Si", "C", "C", "C", "C", "C", "C", "C", "C", "C", "Si", "Si", "Si", "Si", "Si", "Si", "Si", "Si", "Si", "C", "C", "C", "C", "C", "C", "C", "C", "C", "Si", "Si", "Si", "Si", "Si", "Si", "Si", "Si", "Si", "C", "C", "C", "C", "C", "C", "C", "C", "C", "Si", "Si", "Si", "Si", "Si", "Si", "Si", "Si", "Si", "C", "C", "C", "C", "C", "C", "C", "C", "C", "Si", "Si", "Si", "Si", "Si", "Si", "Si", "Si", "Si", "C", "C", "C", "C", "C", "C", "C", "C", "C", "Si", "Si", "Si", "Si", "Si", "Si", "Si", "Si", "Si", "Rh", "Si", "Si", "Rh", "Rh", "Rh", "Rh", "Rh", "Rh", "Rh", "Rh", "Nb", "Nb", "Nb", "Nb", "Nb", "Rh", "Rh", "Rh", "Rh", "Rh", "Rh", "Rh", "Rh", "Rh", "Rh", "Rh", "Rh", "Rh", "Rh", "Rh", "Nb", "Nb", "Nb", "Nb", "Nb", "Rh", "Rh", "Rh", "Rh", "Rh", "Rh", "Rh", "Rh", "Rh", "Rh", "Rh", "Rh", "Rh", "Rh", "Rh"], "cartesian_positions_angstrom": [[-12.312, 1.754, -13.31], [-9.578, 1.754, -13.306], [-1.198, 4.417, -13.303], [-12.311, -0.906, -13.284], [-4.019, 1.753, -13.268], [-6.743, -0.908, -13.269], [-9.489, -0.907, -13.222], [-1.282, 1.757, -13.224], [-3.968, 4.419, -13.169], [-6.792, 1.758, -13.165], [-10.963, 3.068, -11.301], [-13.656, -2.261, -11.304], [-10.962, 0.453, -11.279], [-13.657, 0.454, -11.274], [-5.386, 3.083, -11.092], [-5.381, 0.418, -11.095], [-2.558, 0.417, -11.114], [-2.566, 3.086, -11.116], [-8.204, 0.42, -11.113], [-8.21, 3.081, -11.121], [-12.308, 1.788, -9.84], [-1.25, 4.413, -9.752], [-9.52, 1.752, -9.756], [-10.085, -0.92, -9.738], [-0.685, 1.742, -9.736], [-4.129, 4.411, -9.713], [-6.64, 1.745, -9.716], [-3.703, 1.745, -9.682], [-7.066, -0.923, -9.683], [-10.663, -0.901, -7.908], [-0.107, 1.762, -7.907], [-12.307, 1.795, -7.934], [-6.235, 1.767, -7.846], [-4.535, 4.432, -7.845], [-1.504, 4.436, -7.87], [-9.267, 1.772, -7.873], [-3.196, 1.767, -7.841], [-7.573, -0.898, -7.842], [-12.307, -0.008, -7.369], [-13.842, -2.667, -7.241], [-10.772, 2.662, -7.242], [-1.602, 2.67, -7.228], [-9.167, 0.006, -7.23], [-6.092, 0.01, -7.197], [-3.049, 0.004, -7.206], [-4.678, 2.674, -7.197], [-7.72, 2.668, -7.207], [-12.308, -0.01, -5.418], [-9.209, 0.003, -5.343], [-10.776, 2.663, -5.352], [-6.13, 0.007, -5.32], [-7.709, 2.667, -5.327], [-3.061, 0.003, -5.327], [-4.64, 2.671, -5.32], [0.007, -0.003, -5.351], [-1.56, 2.667, -5.343], [0.001, 1.776, -4.734], [-10.771, -0.888, -4.735], [-12.307, 1.766, -4.732], [-7.682, -0.886, -4.707], [-9.238, 1.778, -4.71], [-4.606, 4.445, -4.7], [-6.164, 1.781, -4.7], [-1.532, 4.443, -4.709], [-3.086, 1.779, -4.706], [0.0, 1.776, -2.831], [-10.768, -0.888, -2.831], [-12.307, 1.776, -2.831], [-7.692, -0.888, -2.831], [-9.23, 1.776, -2.831], [-4.615, 4.441, -2.831], [-6.153, 1.776, -2.831], [-1.538, 4.441, -2.831], [-3.077, 1.776, -2.831], [-1.538, 0.888, -2.204], [-12.307, -1.776, -2.204], [0.0, 3.553, -2.204], [-9.23, -1.776, -2.204], [-10.768, 0.888, -2.204], [-6.153, 3.553, -2.204], [-7.692, 0.888, -2.204], [-3.077, 3.553, -2.204], [-4.615, 0.888, -2.204], [-1.538, 0.888, -0.317], [-12.307, -1.776, -0.317], [0.0, 3.553, -0.317], [-9.23, -1.776, -0.317], [-10.768, 0.888, -0.317], [-6.153, 3.553, -0.317], [-7.692, 0.888, -0.317], [-3.077, 3.553, -0.317], [-4.615, 0.888, -0.317], [-12.307, 0.0, 0.314], [-9.23, 0.0, 0.314], [-10.768, 2.664, 0.314], [-6.153, 0.0, 0.314], [-7.692, 2.664, 0.314], [-3.077, 0.0, 0.314], [-4.615, 2.664, 0.314], [0.0, 0.0, 0.314], [-1.538, 2.664, 0.314], [-12.307, 0.0, 2.206], [-9.23, 0.0, 2.206], [-10.768, 2.664, 2.206], [-6.153, 0.0, 2.206], [-7.692, 2.664, 2.206], [-3.077, 0.0, 2.206], [-4.615, 2.664, 2.206], [0.0, 0.0, 2.206], [-1.538, 2.664, 2.206], [-1.538, 0.888, 2.831], [-12.307, -1.776, 2.831], [0.0, 3.553, 2.831], [-9.23, -1.776, 2.831], [-10.768, 0.888, 2.831], [-6.153, 3.553, 2.831], [-7.692, 0.888, 2.831], [-3.077, 3.553, 2.831], [-4.615, 0.888, 2.831], [-1.539, 0.894, 4.712], [-12.304, -1.773, 4.715], [0.003, 3.556, 4.71], [-9.227, -1.776, 4.718], [-10.764, 0.889, 4.715], [-6.154, 3.553, 4.717], [-7.691, 0.887, 4.718], [-3.077, 3.558, 4.71], [-4.618, 0.893, 4.715], [0.002, 1.781, 5.347], [-10.764, -0.886, 5.352], [-12.302, 1.778, 5.344], [-7.69, -0.889, 5.357], [-9.227, 1.778, 5.354], [-4.617, 4.446, 5.344], [-6.158, 1.779, 5.355], [-1.536, 4.446, 5.337], [-3.079, 1.783, 5.343], [-1.534, 4.45, 7.21], [-4.616, -0.876, 7.226], [-12.3, 1.778, 7.222], [-3.083, 1.787, 7.226], [-13.842, -0.88, 7.232], [-6.162, 1.782, 7.245], [-10.758, -0.887, 7.236], [-7.685, -0.887, 7.247], [-9.225, 1.779, 7.241], [-1.542, 2.683, 7.85], [-3.07, 0.003, 7.855], [-13.838, 2.661, 7.857], [-4.628, 2.681, 7.854], [-12.293, 0.006, 7.867], [-6.15, 0.006, 7.889], [-9.22, 0.005, 7.879], [-7.697, 2.67, 7.9], [-10.765, 2.662, 7.875], [-3.063, 0.009, 9.736], [0.012, 5.316, 9.734], [-4.644, 2.708, 9.75], [-12.284, -0.004, 9.76], [-1.554, 2.688, 9.746], [-6.14, 0.019, 9.784], [-9.205, 0.015, 9.778], [-10.768, 2.659, 9.761], [-7.708, 2.683, 9.814], [-13.842, -0.9, 10.331], [-3.111, 1.792, 10.309], [-10.732, -0.901, 10.393], [-4.602, -0.854, 10.463], [-1.521, 4.46, 10.438], [-7.676, -0.865, 10.478], [-6.162, 1.784, 10.452], [-12.303, 1.773, 10.441], [-9.241, 1.776, 10.477], [-0.361, 1.988, 12.608], [-2.503, 1.057, 12.657], [-12.009, -1.451, 12.704], [-7.03, 1.719, 12.754], [-9.735, 1.901, 12.828], [-4.464, 2.11, 12.435], [-12.498, 1.597, 12.838], [-4.208, -0.691, 12.83], [-1.359, 4.426, 12.857], [-9.814, -0.736, 12.696], [-6.987, -0.931, 12.778], [-8.326, 3.156, 14.635], [-2.815, 3.133, 14.662], [-0.012, 0.509, 14.792], [-5.612, 0.56, 14.607], [-11.087, 0.499, 14.765], [-8.384, 0.474, 14.698], [-5.572, 3.182, 14.714], [-0.018, 3.225, 14.898], [-11.114, -2.17, 14.788], [-2.773, 0.456, 14.887], [-12.458, -0.825, 16.743], [-9.71, 1.804, 16.709], [-4.202, 1.81, 16.683], [-1.39, 4.496, 16.747], [-6.96, -0.818, 16.672], [-1.413, 1.832, 16.737], [-12.461, 1.849, 16.749], [-6.96, 1.845, 16.677], [-4.2, -0.873, 16.688], [-9.714, -0.855, 16.713], [-0.015, 0.509, 18.644], [-11.084, 0.495, 18.642], [-5.584, 0.491, 18.597], [-2.822, 3.156, 18.613], [-8.314, 3.167, 18.616], [-0.002, 3.17, 18.673], [-11.068, -2.171, 18.68], [-5.586, 3.155, 18.634], [-2.812, 0.486, 18.652], [-8.327, 0.498, 18.65], [-12.463, -0.833, 20.616], [-9.704, 1.83, 20.64], [-4.201, 1.832, 20.576], [-1.397, 4.494, 20.577], [-6.964, -0.841, 20.6], [-1.4, 1.831, 20.578], [-12.463, 1.831, 20.614], [-6.958, 1.827, 20.599], [-4.207, -0.836, 20.57], [-9.706, -0.832, 20.64]]}}], "notes_on_the_results": {"notes": ["the search could add or remove atoms at the chemical potentials given, as if from a reservoir, and the interface energy includes what that gained; had the two crystals been their only source, with pure elements left over, the same cells would give 1.66 J/m², or less if those elements reacted in turn"]}, "run_times": ["structure search with the learned potential PET-MAD, 3 runs (75 to 224 atoms): 432 to 1,855 s each on 16 vCPUs (AMD EPYC).", "r²SCAN relaxation in our DFT code, 2 runs (75 to 224 atoms): 86 to 366 s each on 16 vCPUs (AMD EPYC, Intel Xeon).", "r²SCAN single point in our DFT code (75 atoms): 228 s on 16 vCPUs (Intel Xeon).", "r²SCAN single point in our DFT code (224 atoms): 252 s on 16 vCPUs (Intel Xeon)."]}